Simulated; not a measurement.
{"fragment": "CH2CHC(O)CHCHCHC", "formula": "C7H6O", "face": "Ni(111)", "about": "Part of a network of reactions for the thermal atomic layer deposition of Ni on itself. The slab was cut from the crystal at rev-vdW-DF2's lattice (a = 3.497 Å), and is 6.1 Å thick, with its lowest 50% of atoms held. It's a magnet in rev-vdW-DF2, with up to 0.7 μB on an atom, and the learned potentials that proposed its structures take no spin. In rev-vdW-DF2's tests of this slab with Cl, CO and an adatom, a finer k-mesh than the energies' moved an energy of adsorption by up to 0.01 eV (0.8%), a wider cell (where the site was the same) by 0.007 eV (0.4%), and more held layers by 0.01 eV (0.6%), where the percentages are of those energies' mean size. r²SCAN+rVV10 makes the clean slab a stronger magnet than rev-vdW-DF2 does (0.81 μB an atom against 0.65), and can stand apart on it: counted from CH₄ and H₂, it puts a C atom 0.48 eV higher, against at most 0.13 on the pure metals without spin.", "method": "Plane-wave PAW DFT. rev-vdW-DF2 made the structures and vibrations, from starts that learned potentials proposed, and r²SCAN+rVV10, optB88-vdW and RPBE are single points on those structures. optB88-vdW is close kin to rev-vdW-DF2, so their agreement shows little, and RPBE has no dispersion, so it binds large fragments too weakly. A star marks what is adsorbed. Each fragment is alone in its cell on a clean face, where a film that grows is crowded and rough. Energies are electronic, with no zero-point energy unless they say so. The slab is Ni64, with its lowest 32 atoms held, in a cell of 0.85 nm² by 22.5 Å, with a dipole correction. Its k-mesh is 2×2 shifted for structures and 3×3 shifted for energies, which are extrapolated from a Gaussian smearing of 0.2 eV. Each energy had a search for lower electronic states. rev-vdW-DF2's also tested for a magnet, and the other methods have spin only where it found one. Free molecules and solids were relaxed in rev-vdW-DF2 too, in cells and meshes of their own, and each method has one cutoff for them and the slab. Atoms count as bonded within 1.22 times the sum of their covalent radii plus 0.1 Å, and hollows of different stacking aren't told apart. Wavenumbers are with the slab held still, so by the reduced mass the stretch of a bond to one of its atoms is too low, by up to about half where that atom is much the lighter.", "search": "The learned potential PET-MAD relaxed 112 starts, which were made by docking it at random sites. It then tried 96 changes to the lowest. Another learned potential relaxed 144 more starts. DFT relaxed 5 of the proposed structures.", "known_errors": ["Against 9 binding energies of H, O and small molecules on Ru, Rh and Ir, derived from measurements, the mean absolute error was 0.33 eV (29% of the mean size) in rev-vdW-DF2, 0.49 (43%) in r²SCAN+rVV10, 0.33 (29%) in optB88-vdW and 0.29 (25%) in RPBE. In rev-vdW-DF2, all of them were too strong. RPBE's error is mostly that of NH₃ and two alkanes, which it binds too weakly or not at all. In rev-vdW-DF2, 7 differences between them of over 0.2 eV (0.61 on average) were 25% off, and 100% had the right sign. So rev-vdW-DF2 missed our pass mark (0.2 eV and 25%, with differences under 50% off and 85% right in sign). Trends between faces are barely tested. No measured case had a halogen, a precursor or a large ligand, or was on Mo or a compound.", "A random 75 early fragments were searched again, about three times as hard and from another seed. In rev-vdW-DF2 that found a state over 0.1 eV lower (3% of a mean formation energy) in 6 of them, by at most 0.8 eV. The larger ones among them had had about 50 to 65 starts on PET-MAD, where later ones have 112."], "first_starts_that_became_something_else_on_PET-MAD": {"cyclo[C(O)CHCH2CCHCHCH]*": 1, "cyclo[CCH2CHCCHCHCH]* + O*": 1, "CH2CHC(O)CHCHCCH*": 1, "cyclo[C(O)CH(CH2)CCHCHCH]*": 1}, "formation_energy_eV": {"reaction": "7 CH4(g) + H2O(g) → CH2CHC(O)CHCHCHC* + 12 H2(g)", "rev-vdW-DF2": 7.04, "r²SCAN+rVV10": 7.74, "optB88-vdW": 7.1, "RPBE": 10.25, "range": "3.21 eV, 40% of their mean size (0.70 eV without RPBE)", "signs": "agree"}, "in_rev-vdW-DF2": {"bonded": "C to 3 Ni; C to 1 Ni (×5); O to 1 Ni; C to 2 Ni", "bonds_to_the_slab_Å": {"C1–Ni(s)": [1.83, 1.84, 1.93], "C2–Ni(s)": [2.08], "C4–Ni(s)": [2.21], "C6–Ni(s)": [2.02], "C8–Ni(s)": [2.22], "O9–Ni(s)": [1.92], "C10–Ni(s)": [2.02], "C12–Ni(s)": [2.09, 2.28]}, "own_bonds_Å": {"C1–C2": 1.41, "C2–C4": 1.46, "C4–C6": 1.42, "C6–C8": 1.47, "C8–O9": 1.32, "C8–C10": 1.45, "C10–C12": 1.45}, "bader_charge_e": -1.14, "bader_charges_e": {"C1": -0.44, "C2": -0.07, "C4": -0.09, "C6": -0.11, "C8": 0.64, "O9": -1.07, "C10": -0.11, "C12": -0.21}, "work_function_eV": {"clean": 5.33, "with_it": 4.48}, "d_band_centre_of_the_bonded_atoms_when_clean_eV": -1.46, "moment_of_the_cell_μB": {"clean": 41.45, "with_it": 38.67}, "largest_move_of_a_slab_atom_Å": 0.12, "wavenumbers_cm-1": "80 118 149 237 274 297 322 328 381 411 422 439 462 502 505 607 622 690 776 798 816 861 879 943 987 1020 1088 1122 1154 1194 1239 1301 1330 1347 1386 1423 2800 3001 3004 3014 3022 3040", "poses_and_their_eV_above_it_on_the_structures_mesh": [["C to 3 Ni; C to 1 Ni (×5); O to 1 Ni; C to 2 Ni", 0.0], ["C to 3 Ni; C to 1 Ni (×6); O to 1 Ni", 0.06], ["C to 3 Ni; C to 1 Ni (×5); O to 1 Ni; C to 2 Ni", 0.07], ["C to 3 Ni; C to 1 Ni (×6); O to 2 Ni", 0.09], ["C to 3 Ni (×2); C to 1 Ni (×3); O to 1 Ni", 0.12]], "structure_Å": "C1 0.00 0.00 1.21; C2 0.22 -1.10 2.06; H3 -0.56 -1.47 2.74; C4 1.50 -1.80 2.09; H5 1.48 -2.85 2.40; C6 2.79 -1.18 2.05; H7 2.90 -0.12 2.31; C8 3.98 -2.03 2.01; O9 3.84 -3.34 1.96; C10 5.30 -1.44 2.05; H11 5.41 -0.43 2.45; C12 6.47 -2.26 1.84; H13 7.40 -1.92 2.32; H14 6.31 -3.35 2.04; Ni(s) -0.10 -1.53 0.05; Ni(s) -1.31 0.70 0.12; Ni(s) 1.17 0.76 0.02; Ni(s) 2.38 -1.44 0.09; Ni(s) 4.87 -1.41 0.07; Ni(s) 3.65 -3.66 0.08; Ni(s) 6.17 -3.63 0.04; Ni(s) 7.31 -1.50 0.08"}, "run_times": ["a search for a fragment's poses with the learned potential PET-MAD (78 atoms): 829 s on 16 vCPUs (AMD EPYC).", "relaxations with a learned potential, and not DFT (78 atoms): 10 s on one shared H100.", "rev-vdW-DF2 relaxation of a slab, 6 runs (64 to 78 atoms): 78 to 456 s each on 16 vCPUs (AMD EPYC, Intel Xeon).", "rev-vdW-DF2 single point on a slab, with a search for lower electronic states, 4 runs (64 to 78 atoms): 145 to 553 s each on 16 vCPUs (AMD EPYC, Intel Xeon).", "r²SCAN+rVV10 single point on a slab, with a search for lower electronic states, 2 runs (64 to 78 atoms): 545 to 550 s each on 16 vCPUs (AMD EPYC, Intel Xeon).", "optB88-vdW single point on a slab, with a search for lower electronic states, 2 runs (64 to 78 atoms): 152 to 158 s each on 16 vCPUs (AMD EPYC).", "RPBE single point on a slab, with a search for lower electronic states, 2 runs (64 to 78 atoms): 141 to 316 s each on 16 vCPUs (AMD EPYC, Intel Xeon).", "rev-vdW-DF2 force constants of an adsorbate by finite differences in the DFT code, 3 runs (78 atoms): 661 to 758 s each on 16 vCPUs (AMD EPYC)."]}